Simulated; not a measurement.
{"formula": "LiEu4B3N6", "space_group": "Im-3m", "property": "pair of antisites", "of": {"defect": "Eu and Li on each other's sites", "charge": 0}, "method": {"name": "r²SCAN supercell, relaxed in a fixed cell", "program": "dft", "known_error": "It wasn't checked against measurement; in our tests larger cells changed it by up to 0.52 eV, and may change it by more where the two atoms aren't neighbours or leave their sites."}, "notes": ["Two nearby atoms of unlike elements, from among B, Eu and Li, were exchanged in a ferromagnetic supercell of 56 atoms that repeats every 10.4 Å, and all atoms were relaxed in the fixed cell.", "The remaining notes are on the crystal's structure and ground state.", "r²SCAN can make the volume of a compound of divalent Eu 5% too small.", "r²SCAN can choose the wrong magnetic order in a metal."], "caution": "The crystal's structure or ground state is in some doubt; see the notes after the results.", "structure": {"cell": {"a": 7.323}, "sites": [["Li", "2a", 0, 0, 0], ["Eu", "8c", 0.25, 0.25, 0.25], ["B", "6b", 0, 0.5, 0.5], ["N", "12e", 0.3163, 0, 0]], "relaxed_in": "r²SCAN", "starting_structure": "a measured one from the Crystallography Open Database"}, "values": {"energy_to_exchange_two_nearby_atoms_eV": 1.25}, "ground_state": {"method": "r²SCAN", "program": "dft", "energy_above_hull_meV_per_atom": 0, "magnetic_order": "ferromagnetic"}, "notes_on_the_results": {"notes": ["The cheapest pair that stays exchanged is Eu–Li (3.17 Å), whose exchange takes 1.25 eV.", "The mean distance to the atoms that were nearest to each site goes from 2.63 to 2.77 Å with Li on Eu's site (6 N, which end at 2.07 to 3.47 Å) and from 2.32 to 2.42 Å with Eu on Li's site (6 N). Those atoms are each site's nearest before the swap, and needn't be so afterwards. The distances that shorten by 0.4 Å or more, to under 3.6 Å, are 1 Li–Li from 3.17 to 2.40 Å, 3 Eu–Li from 3.66 to 3.22 Å and 3 Li–N from 2.63 to 2.07 Å. One Li atom moves by 0.8 Å.", "The exchanged atoms' moments: Eu +6.5 μB, against +6.7 on its own site. Each is counted in a sphere whose size follows the atom's shortest bond, so part of a change can come from that.", "A learned potential (PET-OMat) gave DFT its first guesses, and found no other low minimum by pushing the atoms around this pair, leaving aside any in which it goes back. Also relaxed: B–Eu (6.07 Å) from a pushed guess, 5.57 eV higher; B–Eu (6.07 Å) from its first guess, 6.49 eV higher. Part of that comparison is only on the relaxation's coarser k-points. B–Eu (3.17 Å) doesn't count, since on relaxing one of the two atoms goes back to its own site. B–Eu (6.07 Å), which is much dearer, fails a check, so its own energy is unsure. Of the 9 atoms over 5.2 Å away, it moves 1 by more than the 0.5 Å that is allowed. The largest such move is Li's 0.80 Å, so the supercell may be too small for it, or the crystal unstable. A further pair was relaxed only with that potential, which puts B–Li (3.66 Å) higher, though it can misrank them.", "The remaining notes are on the crystal's structure and ground state.", "r²SCAN puts europium's filled 4f states too high, which often closes a gap, and then makes its magnetic order unreliable. In that functional the crystal's electrons nearly fill whole bands, so the real one may well be a semiconductor."]}, "run_times": {"this_property": ["The learned potential PET-OMat, relaxations of a supercell with an antisite pair, 2 runs (56 atoms): 54 s (3 defect positions) and 91 s (1 defect position) on 16 vCPUs (AMD EPYC).", "r²SCAN relaxation in a fixed cell, 6 runs (56 atoms, 3×3×3 k-mesh, spin-polarised): from 53 s (4 steps) to 4.5 min (19 steps) on 16 vCPUs (AMD EPYC), summing to 14 min.", "r²SCAN single point, 7 runs (spin-polarised): from 10 s (14 atoms, 864 k-points) to 3.9 min (56 atoms, 6×6×6 k-mesh) on 16 vCPUs (AMD EPYC), summing to 11 min.", "r²SCAN single point (14 atoms, 108 k-points, spin-polarised): 13 s on 4 vCPUs (AMD EPYC).", "Together these used 7.4 vCPU-hours.", "Its runs, timed or not, include those on the perfect crystal."]}}